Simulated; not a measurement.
{"formula": "KAs4O6At", "space_group": "P6/mmm", "property": "relaxed structure and formation energy", "method": {"name": "r²SCAN+rVV10", "program": "our DFT code", "known_error": "On layered crystals in our tests, it missed measured formation enthalpies by 0.08 eV per atom and volumes by 1.9% on average."}, "notes": ["A learned potential took the relaxation's first steps, and DFT finished it. No distortion of lower symmetry was looked for, except any that an order of spins or orbitals brings, so the crystal may be unstable against one.", "The values with spin–orbit coupling rest on a further run, with no atom moved. All the others leave it out. In our tests on six compounds, our DFT code and VASP differed by 0.01 eV per atom on average in the coupling's effect on the formation energy.", "The hull is built from a list of measured and predicted phases of these elements, in the same method. Most of those were relaxed by a learned potential and then loosely by DFT, which in a few left the potential's cell as it was.", "Our list of phases has no other structure of this formula, so none was compared.", "Nearly all the compounds of At from which the hull is built are copies of like elements' compounds, so a missing competing phase is likelier than usual.", "Spin–orbit coupling, left out unless a result names it, is strong in At. In our r²SCAN tests it raised four astatides' formation energies by 0.2 eV per At atom, lowered KAtF₄'s by as much, and narrowed the astatides' gaps by up to 0.9 eV.", "Astatine has no stable isotope, so this crystal is radioactive.", "The gap in r²SCAN+rVV10 is typically 20 to 30% too narrow, by our tests.", "With spin–orbit coupling a gap in r²SCAN+rVV10 is usually too narrow, so it needn't be nearer the real one than the gap without."], "values": {"formation_energy_eV_per_atom": -1.375, "energy_above_hull_meV_per_atom": 0, "band_gap_eV": 2.72, "gap_is_direct": false, "least_direct_gap_eV": 3.22, "density_g_per_cm3": 4.85, "volume_Å3_per_atom": 18.4, "magnetic_order": "none", "formation_energy_with_spin_orbit_eV_per_atom": -1.359, "band_gap_with_spin_orbit_eV": 2.49, "least_direct_gap_with_spin_orbit_eV": 2.97, "dimensions_of_bonding": 2, "is_polar": false, "nearest_neighbours_Å": {"As–O": 1.81, "K–O": 3.08, "As–At": 3.65}, "neighbours": {"K": "12 O at 3.08 Å", "As": "3 O at 1.81 Å [AsO₃ trigonal pyramid]", "O": "2 As at 1.81 Å (115° apart) and 2 K at 3.08 Å", "At": "12 As at 3.65 Å"}, "lowest_mixture_of_other_formulas": [{"formula": "As2O3", "space_group": "P2_1/c", "share_of_atoms": 0.833, "formation_energy_eV_per_atom": -1.299, "structure_is_from": "the Materials Project"}, {"formula": "KAt", "space_group": "Fm-3m", "share_of_atoms": 0.167, "formation_energy_eV_per_atom": -1.491, "structure_is_by_analogy": true}], "energy_above_that_mixture_meV_per_atom": -44}, "structure": {"cell": {"a": 5.281, "c": 9.143}, "sites": [["K", "1a", 0, 0, 0], ["As", "4h", "1/3", "2/3", 0.2797], ["O", "6i", 0.5, 0, 0.173], ["At", "1b", 0, 0, 0.5]], "relaxed_in": "r²SCAN+rVV10", "before_relaxation": {"source": "a guess, made by putting other elements into another crystal's structure, with its cell estimated from like compounds, by learned potentials and a fit to DFT's volumes", "space_group": "P6/mmm", "cell": {"a": 5.302, "c": 9.51}, "sites": [["K", "1a", 0, 0, 0], ["As", "4h", "1/3", "2/3", 0.2814], ["O", "6i", 0.5, 0, 0.1785], ["At", "1b", 0, 0, 0.5]]}}, "notes_on_the_results": {"notes": ["Through its 3 O, As shares corners with 3 As (As–O–As 115°). That count leaves out K and At.", "The strongest bonds, judged by their lengths, form layers and single At atoms, and the shortest contact between those is As–At at 3.65 Å.", "The formation energy is relative to bcc K, grey As, O₂ molecules and solid At₂ (a calculated form, as the solid has never been made).", "The relaxed crystal is itself among the listed phases, one built by analogy with a form of KAs₄O₆I.", "No moments survive from a start with parallel spins.", "The band gap is indirect, from L to Γ. The least direct gap lies at M."]}, "run_times": {"relaxation_and_ground_state": ["The learned potential PET-MAD, first guess at the structure, which DFT may not use (12 atoms): 10 s on 4 vCPUs (AMD EPYC).", "Our DFT code, r²SCAN+rVV10 single point, 2 runs (12 atoms): 12 s (48 k-points) and 35 s (75 k-points, spin-polarised) on 4 vCPUs (Intel Xeon).", "Our DFT code, r²SCAN+rVV10 relaxation (12 atoms, 75 k-points, 13 steps): 3.1 min on 4 vCPUs (Intel Xeon).", "Our DFT code, r²SCAN+rVV10 relaxation (12 atoms, 196 k-points, 2 steps): 12 s on 16 vCPUs (Intel Xeon).", "Our DFT code, r²SCAN+rVV10 single point with band energies, 3 runs (12 atoms, 75 k-points): from 15 s (bands at 9 k-points) to 36 s (bands at 49 k-points) on 4 vCPUs (Intel Xeon), summing to 69 s.", "Our DFT code, r²SCAN+rVV10+SOC single point with band energies, 2 runs (12 atoms, 48 k-points): 31 s (bands at 10 k-points) and 3.5 min (with a search for the band edges over many further k-points) on 16 vCPUs (Intel Xeon).", "Together these used 88 vCPU-minutes."]}}